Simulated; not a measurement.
{"formula": "KBiMn2Cl8", "space_group": "P-1", "property": "electric field gradients and quadrupole couplings", "method": {"name": "r²SCAN+U+rVV10 (U = 1.7 eV on Mn)", "program": "dft", "known_error": "In our tests on 74 crystals, none a known magnet or with a U, 83 quadrupole couplings lay typically 10% from the measured ones, but small ones can be far off, and in four salts with nearly degenerate d orbitals Fe's Mössbauer splittings were mostly 1.6 to 3 times too large."}, "notes": ["The gradients are for atoms at rest. Vzz is the tensor's principal value of largest size. A coupling is the size of eQVzz/h, for the isotope's tabulated quadrupole moment Q (Stone, IAEA, INDC(NDS)-0833, 2021, and for Bi arXiv:2503.19488). A site's number counts its element's sites in the structure's order. The gradients are calculated with harder PAW data than usual, which can change the gradients at elements other than Bi by about a tenth.", "Spin–orbit coupling is left out, which can move the gradients at and beside Bi. In our tests it moved some heavy elements' by next to nothing, and Bi's in Bi₂Se₃ by over half.", "The gradients are those of the magnetic state, whose order, uneven filling of the orbitals or slight distortion can give a site a gradient or an asymmetry that the structure's symmetry forbids. Where it makes a site's atoms differ, the largest is given. An NQR line leaves out the hyperfine field of that order, which would split it.", "The remaining notes are on the crystal's structure and ground state.", "In our tests on five chlorides and bromides, the gap in r²SCAN with a U was up to 1.5 eV too narrow.", "With spin–orbit coupling a gap in r²SCAN+U+rVV10 is usually too narrow, so it needn't be nearer the real one than the gap without.", "r²SCAN+U+rVV10 can choose the wrong magnetic order, or give one to a crystal that really has none."], "caution": "Some of these results are doubtful; see the notes after them.", "structure": {"cell": {"a": 6.192, "b": 6.324, "c": 8.452, "alpha": 83.56, "beta": 81.89, "gamma": 85.38}, "sites": [["K", "1a", 0, 0, 0], ["Bi", "1b", 0, 0, 0.5], ["Mn", "2i", 0.459, 0.4776, 0.2243], ["Cl", "2i", 0.2399, 0.7954, 0.7213], ["Cl", "2i", 0.2535, 0.3373, 0.4848], ["Cl", "2i", 0.2921, 0.8435, 0.2599], ["Cl", "2i", 0.2791, 0.3684, 0.0111]], "relaxed_in": "r²SCAN+U+rVV10 (U = 1.7 eV on Mn)", "starting_structure": "a calculated one from the Alexandria database"}, "values": {"sites": {"K": {"Vzz_1e21_V_per_m2": -1.55, "asymmetry": 0.67, "isotope": "39K", "quadrupole_coupling_size_MHz": 2.26, "highest_NQR_line_MHz": 1.21}, "Bi": {"Vzz_1e21_V_per_m2": -4.23, "asymmetry": 0.57, "Vzz_axis": "towards a neighbouring Cl", "isotope": "209Bi", "quadrupole_coupling_size_MHz": 43.1, "highest_NQR_line_MHz": 7.0}, "Mn": {"Vzz_1e21_V_per_m2": 2.53, "asymmetry": 0.8, "isotope": "55Mn", "quadrupole_coupling_size_MHz": 20.2, "highest_NQR_line_MHz": 5.51}, "Cl1": {"Vzz_1e21_V_per_m2": 13.3, "asymmetry": 0.33, "isotope": "35Cl", "quadrupole_coupling_size_MHz": 26.3, "highest_NQR_line_MHz": 13.4}, "Cl2": {"Vzz_1e21_V_per_m2": 10.6, "asymmetry": 0.98, "isotope": "35Cl", "quadrupole_coupling_size_MHz": 20.9, "highest_NQR_line_MHz": 12.0}, "Cl3": {"Vzz_1e21_V_per_m2": 11.4, "asymmetry": 0.28, "isotope": "35Cl", "quadrupole_coupling_size_MHz": 22.6, "highest_NQR_line_MHz": 11.4}, "Cl4": {"Vzz_1e21_V_per_m2": -6.9, "asymmetry": 0.93, "isotope": "35Cl", "quadrupole_coupling_size_MHz": 13.6, "highest_NQR_line_MHz": 7.73}}}, "ground_state": {"method": "r²SCAN+U+rVV10", "program": "dft", "energy_above_hull_meV_per_atom": 74, "magnetic_order": "antiferromagnetic"}, "notes_on_the_results": {"notes": ["By Löwdin's projections, Bi's p orbital along the axis of Vzz holds 0.61 electrons, and the two across it 0.59 each on average. These counts move charge from anions to cations, so they compare only between sites with like neighbours, and to about 0.03 electron. In our tests an imbalance of under 0.2 electron followed the gradient poorly.", "Where the asymmetry is near 1, Vzz's sign and axis say little."]}, "run_times": {"this_property": ["r²SCAN+U+rVV10 single point with electric field gradients (24 atoms, 72 k-points, spin-polarised, 800 eV cutoff): 5.0 min on 16 vCPUs (Intel Xeon).", "r²SCAN+U+rVV10 single point (24 atoms, 72 k-points, spin-polarised): 89 s on 16 vCPUs (Intel Xeon).", "Together these used 1.7 vCPU-hours."]}}